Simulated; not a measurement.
{"formula": "W8Ru", "space_group": "I4/mmm", "property": "orbital make-up of the electronic states", "method": {"name": "r²SCAN, with Löwdin's projections of the states", "program": "our DFT code", "known_error": "In our tests on 61 crystals, our DFT code and VASP agreed within 0.05 eV on a centre and 1 point on a share nine times in ten, but another choice of orbitals often changes a share by 10 to 60% of itself, and typically moves a centre by 0.1 eV, or by 0.3 for an early metal's d and 0.7 for a metal's p."}, "notes": ["Our DFT code projects the states on free atoms' orbitals, made orthogonal by Löwdin's method, and our own script averages over energy, so counts and shares are approximate.", "A shell's centre is the mean energy of the middle 80% of its filled states, over all its element's atoms, and its marks are the means around their 10% and 90% points. Its count includes its share of the bonds, so a formally empty shell has one too.", "Energies are from the Fermi level, and states are counted down to −12 eV, or −17 for W 5d. A shell may have gaps between its marks, so its centre is a mean and needn't be a level. Weight in a distant band can pull a mark far out, and the centre too.", "Densities of states are of both spins, and are converged to about 5%, except beside narrow peaks and in dips. Those at the Fermi level are averaged over about 0.1 eV, so beside a steep edge they take in its tail.", "The rest of the states lies in shells that aren't named, such as most elements' outer s, or in no orbital, as between the atoms. Most metals' empty p shells aren't projected on, so their neighbours' counts and shares take in part of that weight.", "These states are calculated without spin–orbit coupling, which would split W 5d."], "values": {"filled_shells": {"W 5d": {"electrons_per_atom": 4.9, "centre_eV": -3.37, "lower_mark_eV": -5.7, "upper_mark_eV": -1.2}, "Ru 4d": {"electrons_per_atom": 7.2, "centre_eV": -3.61, "lower_mark_eV": -5.6, "upper_mark_eV": -1.3}}, "states_at_the_fermi_level_per_eV_per_atom": 0.69, "mean_states_per_eV_per_atom_in_ranges_from_the_fermi_level": {"−1.5 to 0 eV": 0.46, "−0.3 to 0 eV": 0.59, "0 to 0.3 eV": 0.83, "0 to 1.5 eV": 0.81}, "shares_at_the_fermi_level_percent": {"W 5d": 73, "Ru 4d": 18, "the rest": 9}, "states_at_the_fermi_level_per_eV_per_atom_of_its_element": {"W 5d": 0.57, "Ru 4d": 1.1}}, "structure": {"cell": {"a": 9.463, "c": 3.157}, "sites": [["W", "8h", 0.3319, 0.3319, 0], ["W", "8i", 0.3315, 0, 0], ["Ru", "2a", 0, 0, 0]], "relaxed_in": "r²SCAN", "starting_structure": "a calculated one from the Alexandria database"}, "ground_state": {"method": "r²SCAN", "program": "our DFT code", "energy_above_hull_meV_per_atom": 102, "magnetic_order": "none"}, "notes_on_the_results": {"notes": ["Within 1.5 eV of the Fermi level the density of states, per eV and atom and averaged over about 0.1 eV, is highest (1.04) at +0.65 eV. Within 1.5 eV of the Fermi level it is lowest (0.36) at −1.15 eV."]}, "run_times": {"this_property": ["Our DFT code, r²SCAN single point with density of states (9 atoms, 12×12×12 k-mesh, 22×22×22 k-mesh for the density of states): 83 s on 16 vCPUs (Intel Xeon)."]}}